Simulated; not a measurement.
{"formula": "Mg3Rh2Cu", "space_group": "P4/mmm", "property": "orbital make-up of the electronic states", "method": {"name": "r²SCAN, with Löwdin's projections of the states", "program": "our DFT code", "known_error": "In our tests on 61 crystals, our DFT code and VASP agreed within 0.05 eV on a centre and 1 point on a share nine times in ten, but another choice of orbitals often changes a share by 10 to 60% of itself, and typically moves a centre by 0.1 eV, or by 0.3 for an early metal's d and 0.7 for a metal's p."}, "notes": ["Our DFT code projects the states on free atoms' orbitals, made orthogonal by Löwdin's method, and our own script averages over energy, so counts and shares are approximate.", "A shell's centre is the mean energy of the middle 80% of its filled states, over all its element's atoms, and its marks are the means around their 10% and 90% points. Its count includes its share of the bonds, so a formally empty shell has one too.", "Energies are from the Fermi level, and states are counted down to −12 eV. A shell may have gaps between its marks, so its centre is a mean and needn't be a level. Weight in a distant band can pull a mark far out, and the centre too.", "Densities of states are of both spins, and are converged to about 5%, except beside narrow peaks and in dips. Those at the Fermi level are averaged over about 0.1 eV, so beside a steep edge they take in its tail."], "caution": "Some of these results are doubtful; see the notes after them.", "structure": {"cell": {"a": 3.15, "c": 8.983}, "sites": [["Mg", "1a", 0, 0, 0], ["Mg", "2g", 0, 0, 0.3279], ["Rh", "2h", 0.5, 0.5, 0.1723], ["Cu", "1d", 0.5, 0.5, 0.5]], "relaxed_in": "r²SCAN", "starting_structure": "a calculated one from the Open Quantum Materials Database"}, "values": {"filled_shells": {"Rh 4d": {"electrons_per_atom": 8.9, "centre_eV": -1.91, "lower_mark_eV": -3.4, "upper_mark_eV": -0.8}, "Cu 3d": {"electrons_per_atom": 9.8, "centre_eV": -3.17, "lower_mark_eV": -3.8, "upper_mark_eV": -2.3}}, "states_at_the_fermi_level_per_eV_per_atom": 0.32, "mean_states_per_eV_per_atom_in_ranges_from_the_fermi_level": {"−1.5 to 0 eV": 0.99, "−0.3 to 0 eV": 0.34, "0 to 0.3 eV": 0.31, "0 to 1.5 eV": 0.3}, "shares_at_the_fermi_level_percent": {"Rh 4d": 40, "Cu 3d": 2, "the rest": 58}, "states_at_the_fermi_level_per_eV_per_atom_of_its_element": {"Rh 4d": 0.39, "Cu 3d": 0.042}}, "ground_state": {"method": "r²SCAN", "program": "our DFT code", "energy_above_hull_meV_per_atom": 29, "magnetic_order": "none"}, "notes_on_the_results": {"notes": ["Within 1.5 eV of the Fermi level the density of states, per eV and atom and averaged over about 0.1 eV, is highest (1.61) at −1.30 eV. Within 1.5 eV of the Fermi level it is lowest (0.27) at +1.20 eV.", "The rest of the states lies in shells that aren't named, such as most elements' outer s, or in no orbital, as between the atoms. At the Fermi level it is so large that the named shells are a poor description. Most metals' empty p shells aren't projected on, so their neighbours' counts and shares take in part of that weight.", "The remaining notes are on the crystal's structure and ground state.", "The crystal lies 29 meV per atom above another structure of this formula, one from Alexandria in space group Cmmm."]}, "run_times": {"this_property": ["Our DFT code, r²SCAN single point with density of states (6 atoms, 484 k-points, 3,528-point k-mesh for the density of states): 25 s on 4 vCPUs (AMD EPYC)."]}}